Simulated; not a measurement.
{"formula": "CsH5P2O6", "space_group": "C2/c", "property": "infrared spectrum", "method": {"name": "r²SCAN, from the harmonic vibrations at Γ and the Born charges", "program": "dft", "known_error": "In our tests of r²SCAN on 200 measured infrared and Raman lines of 41 crystals, half of the frequencies were within 1.6% and nine in ten within 7%, soft ones worst, but no intensity was compared with a measurement."}, "notes": ["By symmetry, the optical modes are 20Ag + 22Bg, seen in Raman spectra alone; and 19Au + 20Bu, seen in infrared spectra alone.", "Only a few kinds of bond are examined in naming a mode's motion, so it may also stretch others.", "The lines are at their harmonic, transverse frequencies, and a negative one is imaginary. Stability away from Γ wasn't calculated. Intensities are areas, averaged over directions and for a mole of the formula as it's written. A relative one has the largest as 100, and is null where symmetry forbids the line. Brackets give the direction of the field that is absorbed. Only the main shares of the kinetic energy are given.", "The remaining notes are on the crystal's structure and ground state.", "The gap in r²SCAN is typically 20 to 30% too narrow, by our tests."], "caution": "Some of these results are doubtful; see the notes after them.", "values": {"infrared_active_lines": 39, "strongest_line_cm-1": null, "as_calculated_for_the_unstable_structure": {"strongest_line_cm-1": 2691, "its_intensity_km_per_mol": 4638, "total_intensity_km_per_mol": 19819, "highest_polar_longitudinal_frequency_cm-1": 2823, "lines": [{"frequency_cm-1": -417, "symmetry": "Bg", "relative_intensity": null, "raman_active": true, "kinetic_energy": "H 65%, O 22%", "motion": "stretches O–H antisymmetrically"}, {"frequency_cm-1": -111, "symmetry": "Bu (⊥ b)", "relative_intensity": 49, "raman_active": false, "kinetic_energy": "P 31%, H 27%, O 25%"}, {"frequency_cm-1": 36, "symmetry": "Bg", "relative_intensity": null, "raman_active": true, "kinetic_energy": "O 40%, Cs 36%, P 21%"}, {"frequency_cm-1": 44, "symmetry": "Ag", "relative_intensity": null, "raman_active": true, "kinetic_energy": "Cs 84%"}, {"frequency_cm-1": 49, "symmetry": "Bg", "relative_intensity": null, "raman_active": true, "kinetic_energy": "Cs 44%, O 43%"}, {"frequency_cm-1": 57, "symmetry": "Ag", "relative_intensity": null, "raman_active": true, "kinetic_energy": "O 57%, P 31%", "motion": "turns H₅P₂O₆ groups"}, {"frequency_cm-1": 62, "symmetry": "Bg", "relative_intensity": null, "raman_active": true, "kinetic_energy": "Cs 43%, O 34%, P 21%"}, {"frequency_cm-1": 65, "symmetry": "Bu (⊥ b)", "relative_intensity": 0, "raman_active": false, "kinetic_energy": "O 68%, P 17%"}, {"frequency_cm-1": 68, "symmetry": "Au (∥ b)", "relative_intensity": 0, "raman_active": false, "kinetic_energy": "Cs 53%, O 28%, P 17%"}, {"frequency_cm-1": 75, "symmetry": "Bu (⊥ b)", "relative_intensity": 0, "raman_active": false, "kinetic_energy": "Cs 41%, O 37%, P 20%"}, {"frequency_cm-1": 75, "symmetry": "Bg", "relative_intensity": null, "raman_active": true, "kinetic_energy": "Cs 49%, O 47%"}, {"frequency_cm-1": 78, "symmetry": "Au (∥ b)", "relative_intensity": 0, "raman_active": false, "kinetic_energy": "O 93%", "motion": "bends H₅P₂O₆ groups"}, {"frequency_cm-1": 84, "symmetry": "Bg", "relative_intensity": null, "raman_active": true, "kinetic_energy": "O 53%, Cs 22%, P 22%"}, {"frequency_cm-1": 86, "symmetry": "Bu (⊥ b)", "relative_intensity": 0, "raman_active": false, "kinetic_energy": "O 56%, Cs 21%, P 18%"}, {"frequency_cm-1": 87, "symmetry": "Ag", "relative_intensity": null, "raman_active": true, "kinetic_energy": "O 77%, P 17%"}, {"frequency_cm-1": 106, "symmetry": "Bg", "relative_intensity": null, "raman_active": true, "kinetic_energy": "O 89%", "motion": "bends H₅P₂O₆ groups"}, {"frequency_cm-1": 107, "symmetry": "Ag", "relative_intensity": null, "raman_active": true, "kinetic_energy": "O 68%, P 25%", "motion": "bends H₅P₂O₆ groups"}, {"frequency_cm-1": 113, "symmetry": "Au (∥ b)", "relative_intensity": 0, "raman_active": false, "kinetic_energy": "O 80%, P 18%", "motion": "bends H₅P₂O₆ groups"}, {"frequency_cm-1": 126, "symmetry": "Ag", "relative_intensity": null, "raman_active": true, "kinetic_energy": "O 76%, P 19%", "motion": "bends H₅P₂O₆ groups"}, {"frequency_cm-1": 128, "symmetry": "Bu (⊥ b)", "relative_intensity": 6, "raman_active": false, "kinetic_energy": "O 83%", "motion": "bends H₅P₂O₆ groups"}, {"frequency_cm-1": 150, "symmetry": "Bg", "relative_intensity": null, "raman_active": true, "kinetic_energy": "O 94%", "motion": "turns H₅P₂O₆ groups"}, {"frequency_cm-1": 162, "symmetry": "Au (∥ b)", "relative_intensity": 0, "raman_active": false, "kinetic_energy": "O 90%", "motion": "bends H₅P₂O₆ groups"}, {"frequency_cm-1": 206, "symmetry": "Bu (⊥ b)", "relative_intensity": 70, "raman_active": false, "kinetic_energy": "O 67%, H 28%"}, {"frequency_cm-1": 211, "symmetry": "Au (∥ b)", "relative_intensity": 0, "raman_active": false, "kinetic_energy": "O 53%, P 43%", "motion": "turns H₅P₂O₆ groups"}, {"frequency_cm-1": 222, "symmetry": "Bg", "relative_intensity": null, "raman_active": true, "kinetic_energy": "O 50%, P 45%", "motion": "shifts H₅P₂O₆ groups"}, {"frequency_cm-1": 230, "symmetry": "Ag", "relative_intensity": null, "raman_active": true, "kinetic_energy": "O 83%", "motion": "bends H₅P₂O₆ groups"}, {"frequency_cm-1": 246, "symmetry": "Bu (⊥ b)", "relative_intensity": 34, "raman_active": false, "kinetic_energy": "O 68%, H 18%", "motion": "turns H₅P₂O₆ groups"}, {"frequency_cm-1": 365, "symmetry": "Au (∥ b)", "relative_intensity": 0, "raman_active": false, "kinetic_energy": "O 74%, P 19%", "motion": "bends H₅P₂O₆ groups"}, {"frequency_cm-1": 385, "symmetry": "Ag", "relative_intensity": null, "raman_active": true, "kinetic_energy": "O 76%, P 18%", "motion": "bends H₅P₂O₆ groups"}, {"frequency_cm-1": 406, "symmetry": "Bg", "relative_intensity": null, "raman_active": true, "kinetic_energy": "O 81%", "motion": "bends H₅P₂O₆ groups"}, {"frequency_cm-1": 434, "symmetry": "Bu (⊥ b)", "relative_intensity": 3, "raman_active": false, "kinetic_energy": "O 87%", "motion": "bends H₅P₂O₆ groups"}, {"frequency_cm-1": 444, "symmetry": "Ag", "relative_intensity": null, "raman_active": true, "kinetic_energy": "O 79%", "motion": "bends H₅P₂O₆ groups"}, {"frequency_cm-1": 454, "symmetry": "Bu (⊥ b)", "relative_intensity": 17, "raman_active": false, "kinetic_energy": "O 74%, H 20%", "motion": "bends H₅P₂O₆ groups"}, {"frequency_cm-1": 459, "symmetry": "Au (∥ b)", "relative_intensity": 2, "raman_active": false, "kinetic_energy": "O 79%", "motion": "bends H₅P₂O₆ groups"}, {"frequency_cm-1": 503, "symmetry": "Au (∥ b)", "relative_intensity": 3, "raman_active": false, "kinetic_energy": "O 50%, P 46%", "motion": "bends H₅P₂O₆ groups"}, {"frequency_cm-1": 509, "symmetry": "Bg", "relative_intensity": null, "raman_active": true, "kinetic_energy": "O 61%, P 29%", "motion": "bends H₅P₂O₆ groups"}, {"frequency_cm-1": 516, "symmetry": "Ag", "relative_intensity": null, "raman_active": true, "kinetic_energy": "O 56%, P 40%", "motion": "bends H₅P₂O₆ groups"}, {"frequency_cm-1": 541, "symmetry": "Bu (⊥ b)", "relative_intensity": 3, "raman_active": false, "kinetic_energy": "O 52%, P 40%", "motion": "bends H₅P₂O₆ groups"}, {"frequency_cm-1": 551, "symmetry": "Bg", "relative_intensity": null, "raman_active": true, "kinetic_energy": "O 70%, P 17%", "motion": "bends H₅P₂O₆ groups"}, {"frequency_cm-1": 597, "symmetry": "Ag", "relative_intensity": null, "raman_active": true, "kinetic_energy": "O 85%"}, {"frequency_cm-1": 597, "symmetry": "Au (∥ b)", "relative_intensity": 0, "raman_active": false, "kinetic_energy": "O 87%"}, {"frequency_cm-1": 910, "symmetry": "Bu (⊥ b)", "relative_intensity": 1, "raman_active": false, "kinetic_energy": "H 86%", "motion": "bends H₅P₂O₆ groups"}, {"frequency_cm-1": 917, "symmetry": "Bg", "relative_intensity": null, "raman_active": true, "kinetic_energy": "H 74%, O 20%", "motion": "bends H₅P₂O₆ groups"}, {"frequency_cm-1": 932, "symmetry": "Ag", "relative_intensity": null, "raman_active": true, "kinetic_energy": "H 89%", "motion": "bends H₅P₂O₆ groups"}, {"frequency_cm-1": 935, "symmetry": "Bg", "relative_intensity": null, "raman_active": true, "kinetic_energy": "O 61%, H 26%", "motion": "stretches P–O symmetrically"}, {"frequency_cm-1": 939, "symmetry": "Bu (⊥ b)", "relative_intensity": 0, "raman_active": false, "kinetic_energy": "O 71%, P 19%", "motion": "stretches P–O"}, {"frequency_cm-1": 941, "symmetry": "Au (∥ b)", "relative_intensity": 6, "raman_active": false, "kinetic_energy": "O 73%, P 20%", "motion": "stretches P–O"}, {"frequency_cm-1": 953, "symmetry": "Au (∥ b)", "relative_intensity": 0, "raman_active": false, "kinetic_energy": "H 95%", "motion": "bends H₅P₂O₆ groups"}, {"frequency_cm-1": 953, "symmetry": "Ag", "relative_intensity": null, "raman_active": true, "kinetic_energy": "O 67%, P 17%, H 15%", "motion": "stretches P–O"}, {"frequency_cm-1": 1005, "symmetry": "Bu (⊥ b)", "relative_intensity": 1, "raman_active": false, "kinetic_energy": "H 89%", "motion": "bends H₅P₂O₆ groups"}, {"frequency_cm-1": 1005, "symmetry": "Bg", "relative_intensity": null, "raman_active": true, "kinetic_energy": "H 86%", "motion": "bends H₅P₂O₆ groups"}, {"frequency_cm-1": 1007, "symmetry": "Au (∥ b)", "relative_intensity": 2, "raman_active": false, "kinetic_energy": "H 87%", "motion": "bends H₅P₂O₆ groups"}, {"frequency_cm-1": 1014, "symmetry": "Ag", "relative_intensity": null, "raman_active": true, "kinetic_energy": "H 84%", "motion": "bends H₅P₂O₆ groups"}, {"frequency_cm-1": 1023, "symmetry": "Bu (⊥ b)", "relative_intensity": 7, "raman_active": false, "kinetic_energy": "O 44%, H 39%, P 17%", "motion": "stretches P–O antisymmetrically"}, {"frequency_cm-1": 1029, "symmetry": "Au (∥ b)", "relative_intensity": 1, "raman_active": false, "kinetic_energy": "H 89%", "motion": "bends H₅P₂O₆ groups"}, {"frequency_cm-1": 1030, "symmetry": "Ag", "relative_intensity": null, "raman_active": true, "kinetic_energy": "H 83%", "motion": "bends H₅P₂O₆ groups"}, {"frequency_cm-1": 1031, "symmetry": "Bg", "relative_intensity": null, "raman_active": true, "kinetic_energy": "H 63%, O 30%", "motion": "bends H₅P₂O₆ groups"}, {"frequency_cm-1": 1069, "symmetry": "Bu (⊥ b)", "relative_intensity": 9, "raman_active": false, "kinetic_energy": "O 42%, H 40%, P 18%", "motion": "stretches P–O"}, {"frequency_cm-1": 1071, "symmetry": "Ag", "relative_intensity": null, "raman_active": true, "kinetic_energy": "O 65%, P 24%", "motion": "stretches P–O"}, {"frequency_cm-1": 1100, "symmetry": "Au (∥ b)", "relative_intensity": 3, "raman_active": false, "kinetic_energy": "O 59%, P 29%", "motion": "stretches P–O antisymmetrically"}, {"frequency_cm-1": 1120, "symmetry": "Bg", "relative_intensity": null, "raman_active": true, "kinetic_energy": "O 44%, P 34%, H 22%", "motion": "stretches P–O"}, {"frequency_cm-1": 1153, "symmetry": "Ag", "relative_intensity": null, "raman_active": true, "kinetic_energy": "H 97%", "motion": "bends H₅P₂O₆ groups"}, {"frequency_cm-1": 1156, "symmetry": "Au (∥ b)", "relative_intensity": 5, "raman_active": false, "kinetic_energy": "H 82%", "motion": "bends H₅P₂O₆ groups"}, {"frequency_cm-1": 1165, "symmetry": "Ag", "relative_intensity": null, "raman_active": true, "kinetic_energy": "O 57%, P 37%", "motion": "stretches P–O"}, {"frequency_cm-1": 1179, "symmetry": "Au (∥ b)", "relative_intensity": 1, "raman_active": false, "kinetic_energy": "O 55%, P 35%", "motion": "stretches P–O"}, {"frequency_cm-1": 1206, "symmetry": "Bu (⊥ b)", "relative_intensity": 26, "raman_active": false, "kinetic_energy": "H 48%, P 29%, O 23%"}, {"frequency_cm-1": 1216, "symmetry": "Bg", "relative_intensity": null, "raman_active": true, "kinetic_energy": "H 52%, O 27%, P 21%"}, {"frequency_cm-1": 1287, "symmetry": "Au (∥ b)", "relative_intensity": 3, "raman_active": false, "kinetic_energy": "H 91%", "motion": "bends H₅P₂O₆ groups"}, {"frequency_cm-1": 1303, "symmetry": "Ag", "relative_intensity": null, "raman_active": true, "kinetic_energy": "H 88%", "motion": "bends H₅P₂O₆ groups"}, {"frequency_cm-1": 1308, "symmetry": "Bu (⊥ b)", "relative_intensity": 13, "raman_active": false, "kinetic_energy": "H 81%", "motion": "bends H₅P₂O₆ groups"}, {"frequency_cm-1": 1308, "symmetry": "Bg", "relative_intensity": null, "raman_active": true, "kinetic_energy": "H 78%", "motion": "bends H₅P₂O₆ groups"}, {"frequency_cm-1": 1393, "symmetry": "Bu (⊥ b)", "relative_intensity": 5, "raman_active": false, "kinetic_energy": "H 95%", "motion": "bends H₅P₂O₆ groups"}, {"frequency_cm-1": 1401, "symmetry": "Bg", "relative_intensity": null, "raman_active": true, "kinetic_energy": "H 93%", "motion": "bends H₅P₂O₆ groups"}, {"frequency_cm-1": 2480, "symmetry": "Bg", "relative_intensity": null, "raman_active": true, "kinetic_energy": "H 97%", "motion": "stretches P–H"}, {"frequency_cm-1": 2481, "symmetry": "Bu (⊥ b)", "relative_intensity": 4, "raman_active": false, "kinetic_energy": "H 97%", "motion": "stretches P–H"}, {"frequency_cm-1": 2484, "symmetry": "Au (∥ b)", "relative_intensity": 4, "raman_active": false, "kinetic_energy": "H 97%", "motion": "stretches P–H"}, {"frequency_cm-1": 2487, "symmetry": "Ag", "relative_intensity": null, "raman_active": true, "kinetic_energy": "H 97%", "motion": "stretches P–H"}, {"frequency_cm-1": 2691, "symmetry": "Bu (⊥ b)", "relative_intensity": 100, "raman_active": false, "kinetic_energy": "H 93%", "motion": "stretches O–H"}, {"frequency_cm-1": 2693, "symmetry": "Ag", "relative_intensity": null, "raman_active": true, "kinetic_energy": "H 93%", "motion": "stretches O–H"}, {"frequency_cm-1": 2777, "symmetry": "Au (∥ b)", "relative_intensity": 45, "raman_active": false, "kinetic_energy": "H 93%", "motion": "stretches O–H"}, {"frequency_cm-1": 2797, "symmetry": "Bg", "relative_intensity": null, "raman_active": true, "kinetic_energy": "H 93%", "motion": "stretches O–H"}]}}, "structure": {"cell": {"a": 10.235, "b": 12.148, "c": 6.894, "beta": 119.06}, "sites": [["Cs", "4e", 0, 0.182, 0.25], ["H", "4e", 0, 0.9011, 0.25], ["H", "8f", 0.1396, 0.3449, 0.8696], ["H", "8f", 0.1879, 0.4325, 0.404], ["P", "8f", 0.2329, 0.4049, 0.0609], ["O", "8f", 0.1129, 0.0984, 0.9245], ["O", "8f", 0.1712, 0.4742, 0.518], ["O", "8f", 0.225, 0.3587, 0.2572]], "relaxed_in": "r²SCAN", "starting_structure": "a calculated one from the Materials Cloud three-dimensional crystals database, as copied in the data set Massive Atomic Diversity"}, "ground_state": {"method": "r²SCAN", "program": "dft", "energy_above_hull_meV_per_atom": 19, "magnetic_order": "none"}, "notes_on_the_results": {"notes": ["No line or strength counts as a value, since the structure is unstable.", "The Born charges, as means over directions and each element's atoms, are 1.32 for Cs, 0.46 for H, 2.71 for P and −1.51 for O. A line's dipole needn't follow from the mean Born charges, since their principal values run from −0.34 to 2.74 for H, from 1.97 to 3.27 for P and from −2.75 to −0.81 for O.", "An imaginary frequency means that in r²SCAN the crystal would distort along that vibration. Moving the atoms along the vibration at 417i cm⁻¹ would lower the space group to P-1.", "A proton lies in a short hydrogen bond, which harmonic vibrations describe poorly."]}, "run_times": {"this_property": ["r²SCAN DFPT Γ-point phonons, permittivity and Born charges with their ground state (28 atoms, 36 k-points, further k-points of its own for the field's response): 38 s on 16 vCPUs (AMD EPYC)."]}}